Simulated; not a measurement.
{"formula": "MgSO3", "space_group": "Pnma", "property": "orbital make-up of the electronic states", "method": {"name": "r²SCAN, with Löwdin's projections of the states", "program": "our DFT code", "known_error": "In our tests on 61 crystals, our DFT code and VASP agreed within 0.05 eV on a centre and 1 point on a share nine times in ten, but another choice of orbitals often changes a share by 10 to 60% of itself, and typically moves a centre by 0.1 eV, or by 0.3 for an early metal's d and 0.7 for a metal's p."}, "notes": ["Our DFT code projects the states on free atoms' orbitals, made orthogonal by Löwdin's method, and our own script averages over energy, so counts and shares are approximate.", "A shell's centre is the mean energy of the middle 80% of its filled states, over all its element's atoms, and its marks are the means around their 10% and 90% points. Its count includes its share of the bonds, so a formally empty shell has one too.", "What a shell has below the lowest energy that is counted, as in the 2s bands of N, O and F, is left out, so its count can be short.", "Energies are from the valence-band top, and states are counted down to −12 eV. A shell may have gaps between its marks, so its centre is a mean and needn't be a level. Weight in a distant band can pull a mark far out, and the centre too.", "The shares of the highest filled and the lowest empty state are means over any states that are degenerate with them. Those within 0.3 eV can differ, since a flatter band nearby can outweigh that state.", "The rest of the states lies in shells that aren't named, such as most elements' outer s, or in no orbital, as between the atoms. Most metals' empty p shells aren't projected on, so their neighbours' counts and shares take in part of that weight.", "The remaining notes are on the crystal's structure and ground state.", "The gap in r²SCAN is typically 20 to 30% too narrow, by our tests."], "caution": "The crystal's structure or ground state is in some doubt; see the notes after the results.", "values": {"filled_shells": {"S 3p": {"electrons_per_atom": 2.1, "centre_eV": -5.38, "lower_mark_eV": -7.2, "upper_mark_eV": -0.4}, "O 2p": {"electrons_per_atom": 5.0, "centre_eV": -3.42, "lower_mark_eV": -7.2, "upper_mark_eV": -0.8}}, "shares_within_0.3_eV_of_the_valence_band_top_percent": {"O 2p": 63, "S 3p": 18, "the rest": 19}, "shares_within_0.3_eV_of_the_conduction_band_bottom_percent": {"S 3p": 52, "O 2p": 23, "the rest": 25}, "shares_of_the_highest_filled_state_percent": {"O 2p": 63, "S 3p": 19, "the rest": 18}, "shares_of_the_lowest_empty_state_percent": {"S 3p": 54, "O 2p": 22, "the rest": 23}}, "structure": {"cell": {"a": 9.533, "b": 5.811, "c": 4.596}, "sites": [["Mg", "4c", 0.2181, 0.25, -0.1111], ["S", "4c", 0.391, 0.25, 0.3782], ["O", "4c", 0.0467, 0.25, 0.1439], ["O", "8d", 0.1632, 0.549, 0.6871]], "relaxed_in": "r²SCAN", "starting_structure": "a calculated one from the Alexandria database"}, "ground_state": {"method": "r²SCAN", "program": "our DFT code", "energy_above_hull_meV_per_atom": 124, "magnetic_order": "none"}, "notes_on_the_results": {"notes": ["The remaining notes are on the crystal's structure and ground state.", "The crystal's relaxation moved far from the starting structure.", "Another structure of this formula, one from the Materials Project in space group R-3, lies 48 meV per atom below the crystal."]}, "run_times": {"this_property": ["Our DFT code, r²SCAN single point with density of states (20 atoms, 90 k-points, 720-point k-mesh for the density of states): 22 s on 16 vCPUs (Intel Xeon)."]}}